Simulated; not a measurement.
{"formula": "TiO2", "space_group": "P4_2/mnm", "property": "band gap's change with temperature", "method": {"name": "the non-adiabatic theory of Allen, Heine and Cardona, with r²SCAN's electrons and harmonic phonons from displaced atoms in a supercell", "program": "VASP 6.6.1, with our DFT code for the Born charges and the electronic permittivity; UPET 0.3.1 for the learned potentials; phonopy 4.13.0 to test the phonons; and our own scripts for the force constants, the longest polar waves and Fröhlich's estimate", "known_error": "In our tests on tetrahedral group IV, III–V and II–VI semiconductors, 12 slopes near 300 K were typically 12% off measurement, mostly too gentle, and 15 zero-point shifts 40% off (most against the values in Miglio et al., arXiv:2011.12765), mostly too large in size, but other crystals may err far more: in LiH the method missed nearly all of the gap's measured fall from 0 to 300 K."}, "notes": ["The phonons were calculated in one supercell, of 96 atoms and with one wave vector for its electrons, and interpolated to a mesh of 22×22×34, with a correction for longer polar waves.", "A broadening of the levels by 20 meV leaves the polar phonons' part of the slope unsure by about 20%, and usually too steep.", "Each shift, and each change of the cell, is from the static crystal, whose atoms are at rest. A band edge's shift is positive upward in energy. The edges' wave vectors are the ground state's, and a real or warm crystal may order its valleys otherwise. Excitons, spin–orbit coupling and the phonons' anharmonicity are left out.", "Fröhlich's binding, αħω, is what the field of the polar phonons alone would give a carrier at its band edge, and is only for comparison. Its mass is the square of the mean of √m over directions and over the edge's bands, a polar phonon's energy from the edge.", "The remaining notes are on the crystal's structure and ground state.", "A real form can lie above another if it is made at high pressure or temperature. DFT can also misrank two forms, as r²SCAN puts rutile above anatase, and hcp Co above bcc.", "The gap in r²SCAN is typically 20 to 30% too narrow, by our tests."], "caution": "Some of these results are doubtful; see the notes after them.", "structure": {"cell": {"a": 4.597, "c": 2.953}, "sites": [["Ti", "2a", 0, 0, 0], ["O", "4f", 0.3046, 0.3046, 0]], "relaxed_in": "r²SCAN", "starting_structure": "a measured one from the Crystallography Open Database"}, "values": {"slope_at_300_K_meV_per_K": null, "zero_point_shift_meV": null, "shift_at_300_K_meV": null}, "measured": ["The measured band gap is 3.03 eV, at an unstated temperature, taken here to be of the form with space group P4_2/mnm (quoted by Kolesov et al., arXiv:1612.05679, 2016).", "A measured gap includes the effects of vibrations and of spin–orbit coupling, which usually narrow it, and an optical one is lower again by the exciton's binding. Where the gap is indirect, a value that isn't said to be direct or indirect may be the lowest direct gap."], "ground_state": {"method": "r²SCAN", "program": "our DFT code", "energy_above_hull_meV_per_atom": 14, "band_gap_eV": 2.22, "magnetic_order": "none"}, "notes_on_the_results": {"notes": ["No value is given.", "In r²SCAN a phonon branch is imaginary or nearly so between the wave vectors that were calculated.", "Either the crystal is close to a distortion or the interpolation fails, and harmonic averages can't be trusted.", "The run's numbers follow all the same, and may be far off.", "At a fixed lattice, zero-point motion moves the valence edge (at Γ) by +212 meV and the conduction edge (at Γ) by −172, and so the gap by −385.", "At 300 K these are +216, −134 and −349 meV.", "For comparison, the long-range field of polar phonons alone would bind a hole by 230 meV (α = 2.5, with ⟨√m⟩² = 2.2 electron masses), and an electron by 173 meV (α = 1.8, with ⟨√m⟩² = 1.2 electron masses).", "That is Fröhlich's αħω, with ε∞ = 7.0, an ε₀ of about 190, which is too large to be sure of, and a mean polar phonon of 94 meV.", "The phonons' mean energy is 47 meV.", "The atoms' root mean square displacements along one axis at 0 and 300 K are, in pm: O 5.3 and 7.0; Ti 4.6 and 9.1.", "The crystal distorts, or has imaginary modes at rest or under a slight strain, in the learned potential PET-OMAD, which relaxes the structure in place of DFT.", "The thermal expansion is left out, since in the learned potential PET-MAD, which relaxes the structure in place of DFT, the crystal's phonons, averaged over its pulls and pushes, have an imaginary mode of 113i cm⁻¹.", "It may be unstable, or turn so under a slight strain, but a potential can also invent such a mode.", "Without the expansion there are no totals.", "At a fixed lattice, the gap changes by +0.028 meV/K near 300 K.", "None of these shifts is settled.", "Halving that mesh moves the shifts at 0 and 300 K by 1 and 5 meV, and the slope by 0.00 meV/K.", "Another valley lies close to the conduction edge, and may shift differently.", "Some phonons come out imaginary or next to zero from the interpolation, and the imaginary ones are left out.", "In VASP's runs for the vibrations, the gap between the wave vectors of the ground state's edges is 2.22 eV before any shift.", "The remaining notes are on the crystal's structure and ground state.", "The crystal lies 14 meV per atom above another structure of this formula, a measured one (COD 7206075) in space group I4_1/amd."]}, "run_times": {"this_property": ["Our DFT code, r²SCAN single point (6 atoms, 216 k-points): 2 s on 4 vCPUs (Intel Xeon).", "Our DFT code, r²SCAN DFPT permittivity and Born charges with their ground state (6 atoms, 216 k-points, 288-point k-mesh for the field's response in a reduced basis): 90 s on 4 vCPUs (Intel Xeon).", "The learned potential PET-OMAD, relaxation, and quasi-harmonic phonons in supercells (6-atom unit cell): 37 s on 4 vCPUs (AMD EPYC).", "The learned potential PET-MAD, relaxation, and quasi-harmonic phonons in supercells (6-atom unit cell): 88 s on 4 vCPUs (AMD EPYC).", "Our DFT code, r²SCAN single point with band energies, 3 runs (6 atoms, 144 k-points): from 1 s (bands at 4 k-points) to 2 s (bands at 17 k-points) on 4 vCPUs (AMD EPYC), summing to 5 s."]}}